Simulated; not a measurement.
{"formula": "MnNi2Zn", "space_group": "Fm-3m", "property": "plasma frequency and Fermi velocity", "method": {"name": "r²SCAN", "program": "The DFT code and BoltzTraP2 26.3.1", "known_error": "In our tests on 28 metals, its plasma frequencies missed the measured ones by 13% in the median and were mostly too high, most of all in the magnets Fe and FeSn, at 1.7 and 2.6 times the measured."}, "notes": ["BoltzTraP2 interpolated the bands from 145 irreducible k-points. The sums over the Fermi surface are at 300 K, without spin–orbit coupling. The plasma frequency is Drude's, unscreened. All electrons are taken to have one mean free path λ, which isn't calculated. Correlations that make electrons heavier are left out.", "These are the figures of the magnetic order that is given, and can change much with that order.", "The remaining notes are on the crystal's structure and ground state.", "r²SCAN can give a metal moments that are too large, or that the real one lacks, and can choose the wrong order."], "structure": {"cell": {"a": 5.751}, "sites": [["Mn", "4a", 0, 0, 0], ["Ni", "8c", 0.25, 0.25, 0.25], ["Zn", "4b", 0.5, 0.5, 0.5]], "relaxed_in": "r²SCAN", "starting_structure": "a calculated one from the Materials Project"}, "values": {"plasma_frequency_eV": 6.41, "rms_fermi_velocity_1e5_m_per_s": 8.63, "resistivity_times_mean_free_path_1e-16_ohm_m2": 11.3, "spin_polarisation_of_current_percent": 88}, "ground_state": {"method": "r²SCAN", "program": "dft", "energy_above_hull_meV_per_atom": 0, "magnetic_order": "ferromagnetic"}, "notes_on_the_results": {"notes": ["The mean plasma frequency is 6.21 eV for the majority spin and 1.60 eV for the minority spin, which add in squares. In these sums the two spins have 0.16 and 0.09 states per eV and atom, with root-mean-square velocities of 10.4 and 3.61 × 10⁵ m/s. With one relaxation time, the current's spin polarisation is 88%, in favour of the majority spin."]}, "run_times": {"this_property": ["r²SCAN single point with band energies, 3 runs (4 atoms, 16×16×16 k-mesh, spin-polarised): from 14 s (bands at 145 k-points) to 24 s (bands at 320 k-points) on 4 vCPUs (AMD EPYC), summing to 55 s.", "BoltzTraP2, band interpolation and Boltzmann transport, 2 runs (4 atoms, 8 bands): 13 s (145 irreducible k-points) and 14 s (72 irreducible k-points) on 4 vCPUs (AMD EPYC).", "Together these used 5.5 vCPU-minutes."]}}